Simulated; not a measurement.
{"formula": "YPd4", "space_group": "Imma", "property": "relaxed structure and formation energy", "method": {"name": "r²SCAN", "program": "dft", "known_error": "On alloys and other crystals with few anions or none in our tests, it missed measured formation enthalpies by 0.05 eV per atom and volumes by 1.5% on average. Its competing phases and elements may have used any of our builds. Put on one zero, their energies agreed within 0.13 meV per atom in nine of ten, but about one magnetic run in fifty ended in another state."}, "notes": ["A learned potential took the relaxation's first steps, and DFT finished it. No distortion of lower symmetry was looked for, except any that an order of spins or orbitals brings, so the crystal may be unstable against one.", "The hull is built from a list of measured and predicted phases of these elements, in the same method. Most of those were relaxed by a learned potential and then loosely by DFT, which in a few left the potential's cell as it was.", "In our tests the cohesive energies of 22 transition metals missed by 0.4 eV per atom on average, and a compound carries its elements' errors in proportion.", "The states at the Fermi level are averaged over about 0.1 eV.", "A label such as Pd1 counts that element's sites, in the structure's order.", "The formation energy is relative to hcp Y (ferromagnetic in r²SCAN, unlike the real metal; the moments lower that metal by about 40 meV per Y atom) and fcc Pd (ferromagnetic in r²SCAN, unlike the real metal; the moments lower that metal by about 10 meV per Pd atom).", "Our list of phases has no other structure of this formula, so none was compared."], "values": {"formation_energy_eV_per_atom": -0.674, "energy_above_hull_meV_per_atom": 36, "cohesive_energy_eV_per_atom": 4.78, "band_gap_eV": 0.0, "states_at_fermi_level_per_eV_per_atom": 0.51, "unenhanced_sommerfeld_coefficient_mJ_per_K2_per_mol_of_atoms": 1.21, "density_g_per_cm3": 10.06, "volume_Å3_per_atom": 16.98, "magnetic_order": "none", "dimensions_of_bonding": 3, "is_polar": false, "nearest_neighbours_Å": {"Pd–Pd": 2.64, "Y–Pd": 2.84}, "neighbours": {"Y": "13 Pd at 2.84 to 3.11 Å", "Pd1": "8 Pd (2 at 2.69, 2 at 2.84 and 4 at 2.99 Å) and 4 Y at 2.98 Å [cuboctahedron]", "Pd2": "10 Pd (4 at 2.83, 4 at 2.99 and 2 at 3.02 Å) and 3 Y (2 at 2.84 and 1 at 2.96 Å)", "Pd3": "8 Pd at 2.64 to 3.02 Å and 3 Y (2 at 2.90 and 1 at 3.11 Å)"}, "lowest_mixture_of_other_formulas": [{"formula": "YPd3", "space_group": "Pm-3m", "share_of_atoms": 0.6, "formation_energy_eV_per_atom": -0.883, "structure_is_from": "the Materials Project"}, {"formula": "YPd7", "space_group": "Fm-3m", "share_of_atoms": 0.4, "formation_energy_eV_per_atom": -0.448, "structure_is_by_analogy": true}], "energy_above_that_mixture_meV_per_atom": 36}, "structure": {"cell": {"a": 4.341, "b": 5.681, "c": 13.773}, "sites": [["Y", "4e", 0, 0.25, 0.3936], ["Pd", "4a", 0, 0, 0], ["Pd", "4e", 0, 0.25, 0.6083], ["Pd", "8h", 0, 0.0119, 0.8045]], "relaxed_in": "r²SCAN", "before_relaxation": {"source": "a calculated one from the Alexandria database", "space_group": "Imma", "cell": {"a": 4.392, "b": 5.738, "c": 13.878}, "sites": [["Y", "4e", 0, 0.25, 0.3934], ["Pd", "4a", 0, 0, 0], ["Pd", "4e", 0, 0.25, 0.6089], ["Pd", "8h", 0, 0.0116, 0.8043]]}}, "notes_on_the_results": {"notes": ["The relaxed crystal is itself among the listed phases, one from Alexandria.", "No lower state came from starting with parallel spins."]}, "run_times": {"relaxation_and_ground_state": ["The learned potential PET-MAD, first guess at the structure, which DFT may not use (10 atoms): 11 s on 4 vCPUs (AMD EPYC).", "r²SCAN single point, 5 runs (10 atoms): from 6 s (48 k-points, spin-polarised) to 54 s (200 k-points, spin-polarised, light settings) on 4 vCPUs, summing to 1.8 min.", "r²SCAN relaxation (10 atoms, 240 k-points, 5 steps): 15 s on 4 vCPUs (Intel Xeon 6975P-C).", "r²SCAN single point with band energies (10 atoms, 243 k-points, bands at 233 k-points): 14 s on 4 vCPUs (AMD EPYC 9R45).", "Together these used 9.8 vCPU-minutes."]}}